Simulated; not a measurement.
{"formula": "GaAs", "space_group": "P6_3mc", "property": "point defect", "of": {"defect": "Si on Ga's site"}, "method": {"name": "HSE06 supercell at one k-point, with the atoms held where r²SCAN left them after a search in PBEsol, and corrected for its size", "program": "VASP 6.6.1, with our DFT code for the band gap and the permittivities, and pydefect 0.10.1 for the correction", "known_error": "Twenty donors' levels were 0.13 eV from measured ones on average, but the eight deeper than 0.1 eV were 0.3 off and the worst 1.2."}, "notes": ["Charges from +1 to −1 were calculated, in a supercell of 48 atoms whose images lie 10.4 Å apart. There, at one mean-value k-point, away from Γ, VASP relaxed twelve defect structures with PBEsol, and then, with r²SCAN, the best at each charge that the defect held. A relaxation stops, often at its first step in the second functional, once it is predicted to gain under 4 meV more in the first or 8 meV in the second, and that gain is counted. One that runs out of steps may have up to 50 meV left. The size correction (after Kumagai and Oba) uses a static permittivity of 12.7 to 13.4 by axis.", "Only the nearest neighbours are listed, so longer bonds may be left out.", "A shallow level's depth isn't the hybrid's own, since the model takes its mass and permittivity from the study in r²SCAN."], "values": {"host_band_gap_eV": 1.34, "stable_charges": [1, 0], "transition_levels": [{"charges": "+1/0", "above_valence_band_eV": 1.34, "below_conduction_band_eV": 0.0, "kind": "shallow donor"}]}, "measured": ["Measured on GaAs (F-43m): defect level below the conduction band 6 meV (for Si, donor).", "Measured on GaAs (F-43m): defect level below the conduction band 5.8 meV (for Si, donor).", "Measured on GaAs (zincblende, F-43m): defect level below the conduction band 0.0058 eV (for Si, donor, Ga site).", "Measured on GaAs (phase not stated): defect level below the conduction band 0.006 eV (for Si, 4 K, donor, optical and photoconductivity).", "Measured on GaAs (F-43m): defect level below the conduction band 0.006 eV (for Si, simple donor)."], "structure": {"cell": {"a": 3.994, "c": 6.587}, "sites": [["Ga", "2b", "1/3", "2/3", 0], ["As", "2b", "1/3", "2/3", 0.3739]], "relaxed_in": "r²SCAN", "starting_structure": "a calculated one from the Open Quantum Materials Database"}, "ground_state": {"method": "r²SCAN", "program": "our DFT code", "energy_above_hull_meV_per_atom": 11, "magnetic_order": "none"}, "notes_on_the_results": {"notes": ["VASP then ran HSE06 on three of the defect's structures and on the perfect cell, with the atoms held. Those are the states that were stable in r²SCAN or might become so, and the hybrid hasn't tested any other charge. The valence-band top is the perfect cell's highest level, moved by r²SCAN's step from its k-point to the true top, and the gap of 1.3 eV is HSE06's by our DFT code.", "As the Fermi level rises through the gap, the defect's charge goes from +1 to 0. (+1/0) is shallow: no deeper state of its electron was found, and a hydrogen-like model with a calculated band mass of 0.091 free-electron masses binds it by under 0.01 eV. No negative state was found to be stable in the gap (though the crossing (+1/−1) lies only 0.31 eV inside the conduction band).", "Counting from the valence-band top, the study from r²SCAN's energies, in the same gap, has (+1/0) shallow, under 0.01 eV from the conduction-band bottom by a hydrogen-like model.", "At a charge of +1, it has 4 As at 2.40 Å, where Ga had 4 As at 2.45 Å.", "The remaining notes are on the crystal's structure and ground state.", "The crystal lies 11 meV per atom above another structure of this formula, a measured one (COD 9008845) in space group F-43m.", "At its size, the gap in r²SCAN is typically 20 to 40% too narrow, by our tests, and can be under half the real one."]}, "run_times": {"this_property": ["Our DFT code, r²SCAN single point (4 atoms, 144 k-points): 5 s on 4 vCPUs (AMD EPYC).", "Our DFT code, HSE06 single point with band energies (4 atoms, 196 k-points, bands at 1 k-point): 20 s on 16 vCPUs (AMD EPYC).", "Our DFT code, r²SCAN single point with band energies (4 atoms, 320 k-points, bands at 4 k-points): 7 s on 4 vCPUs (AMD EPYC).", "Our DFT code, r²SCAN DFPT Γ-point phonons, permittivity and Born charges with their ground state (4 atoms, 320 k-points, 1,152-point k-mesh for the density and further k-points of its own for the field's response): 88 s on 4 vCPUs (AMD EPYC).", "pydefect, finite-size charge corrections, 13 runs: 2 to 3 s each on 4 vCPUs, summing to 32 s.", "Its runs, timed or not, include those on the perfect crystal, and the semilocal search for the defect's structures."]}}